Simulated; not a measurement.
{"formula": "Nb5W4Al", "space_group": "P4/mmm", "property": "relaxed structure and formation energy", "method": {"name": "r²SCAN", "program": "our DFT code", "known_error": "On alloys and other crystals with few anions or none in our tests, it missed measured formation enthalpies by 0.05 eV per atom and volumes by 1.5% on average. Its competing phases and elements may have used any of our builds. Put on one zero, their energies agreed within 0.13 meV per atom in nine of ten, but about one magnetic run in fifty ended in another state."}, "notes": ["A learned potential took the relaxation's first steps, and DFT finished it. No distortion of lower symmetry was looked for, except any that an order of spins or orbitals brings, so the crystal may be unstable against one.", "The values with spin–orbit coupling rest on a further run, with no atom moved. All the others leave it out. In our tests on six compounds, our DFT code and VASP differed by 0.01 eV per atom on average in the coupling's effect on the formation energy.", "The hull is built from a list of measured and predicted phases of these elements, in the same method. Most of those were relaxed by a learned potential and then loosely by DFT, which in a few left the potential's cell as it was.", "In our tests the cohesive energies of 22 transition metals missed by 0.4 eV per atom on average, and a compound carries its elements' errors in proportion.", "The states at the Fermi level are averaged over about 0.1 eV.", "A label such as Nb1 counts that element's sites, in the structure's order.", "The formation energy is relative to bcc Nb, bcc W and fcc Al.", "Our list of phases has no other structure of this formula, so none was compared."], "structure": {"cell": {"a": 3.272, "c": 15.728}, "sites": [["Nb", "1a", 0, 0, 0], ["Nb", "2g", 0, 0, 0.2026], ["Nb", "2g", 0, 0, 0.4009], ["W", "2h", 0.5, 0.5, 0.1018], ["W", "2h", 0.5, 0.5, 0.3067], ["Al", "1d", 0.5, 0.5, 0.5]], "relaxed_in": "r²SCAN", "before_relaxation": {"source": "a guess, made by putting other elements into a known structure and scaling its cell", "space_group": "P4/mmm", "cell": {"a": 3.286, "c": 15.776}, "sites": [["Nb", "1a", 0, 0, 0], ["Nb", "2g", 0, 0, 0.2022], ["Nb", "2g", 0, 0, 0.4001], ["W", "2h", 0.5, 0.5, 0.1021], ["W", "2h", 0.5, 0.5, 0.3073], ["Al", "1d", 0.5, 0.5, 0.5]]}}, "values": {"formation_energy_eV_per_atom": -0.084, "energy_above_hull_meV_per_atom": 62, "cohesive_energy_eV_per_atom": 6.85, "band_gap_eV": 0.0, "states_at_fermi_level_per_eV_per_atom": 0.43, "unenhanced_sommerfeld_coefficient_mJ_per_K2_per_mol_of_atoms": 1.01, "density_g_per_cm3": 12.1, "volume_Å3_per_atom": 16.84, "magnetic_order": "none", "formation_energy_with_spin_orbit_eV_per_atom": -0.073, "band_gap_with_spin_orbit_eV": 0.0, "states_at_fermi_level_with_spin_orbit_per_eV_per_atom": 0.43, "dimensions_of_bonding": 3, "is_polar": false, "nearest_neighbours_Å": {"Nb–W": 2.75, "Nb–Al": 2.79}, "neighbours": {"Nb1": "8 W at 2.81 Å and 6 Nb (2 at 3.19 and 4 at 3.27 Å)", "Nb2": "8 W (4 at 2.81 and 4 at 2.83 Å) and 6 Nb (1 at 3.12, 1 at 3.19 and 4 at 3.27 Å)", "Nb3": "4 W at 2.75 Å, 4 Al at 2.79 Å and 6 Nb (2 at 3.12 and 4 at 3.27 Å)", "W1": "8 Nb at 2.81 Å and 6 W (1 at 3.20, 1 at 3.22 and 4 at 3.27 Å)", "W2": "8 Nb (4 at 2.75 and 4 at 2.83 Å), 1 Al at 3.04 Å and 5 W (1 at 3.22 and 4 at 3.27 Å)", "Al": "8 Nb at 2.79 Å, 2 W at 3.04 Å and 4 Al at 3.27 Å"}, "lowest_mixture_of_other_formulas": [{"formula": "NbW", "space_group": "Fd-3m", "share_of_atoms": 0.5, "formation_energy_eV_per_atom": -0.058, "structure_is_from": "OQMD"}, {"formula": "Nb2Al", "space_group": "P4_2/mnm", "share_of_atoms": 0.3, "formation_energy_eV_per_atom": -0.349, "structure_is_from": "the Materials Project"}, {"formula": "NbW3", "space_group": "Fm-3m", "share_of_atoms": 0.2, "formation_energy_eV_per_atom": -0.062, "structure_is_by_analogy": true}], "energy_above_that_mixture_meV_per_atom": 62}, "notes_on_the_results": {"notes": ["No lower state came from starting with parallel or opposed spins."]}, "run_times": {"relaxation_and_ground_state": ["The learned potential PET-MAD, first guess at the structure, which DFT may not use (10 atoms): 9 s on 4 vCPUs (AMD EPYC).", "Our DFT code, r²SCAN single point, 7 runs (10 atoms): from 10 s (256 k-points, light settings) to 21 s (256 k-points, spin-polarised, light settings) on 4 vCPUs (AMD EPYC), summing to 1.9 min.", "Our DFT code, r²SCAN single point, 4 runs (20 atoms, 128 k-points, spin-polarised, light settings): 10 to 19 s each on 16 vCPUs (AMD EPYC), summing to 51 s.", "Our DFT code, r²SCAN relaxation (10 atoms, 256 k-points, 6 steps): 10 s on 16 vCPUs (AMD EPYC).", "Our DFT code, r²SCAN single point with band energies (10 atoms, 288 k-points, bands at 141 k-points): 9 s on 16 vCPUs (AMD EPYC).", "Our DFT code, r²SCAN single point with density of states (10 atoms, 162 k-points, 1,296-point k-mesh for the density of states): 18 s on 4 vCPUs (AMD EPYC).", "Our DFT code, r²SCAN+SOC single point with density of states (10 atoms, 162 k-points, 1,296-point k-mesh for the density of states): 25 s on 16 vCPUs (AMD EPYC).", "Together these used 35 vCPU-minutes."]}}